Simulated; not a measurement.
{"formula": "Lu2Ir2O7", "space_group": "Fd-3m", "property": "magnetic moments under pressure", "method": {"name": "r²SCAN, from cells of slightly less and more volume with the shape and atoms relaxed, at 0 K", "program": "The DFT code (and the DFT code for the ground state's spin–orbit coupling)", "known_error": "In our tests of r²SCAN on three strongly magnetic metals, the net moment's fall with pressure was within 12% of the measured one in two of them, but three times too small in YFe₂, and in 29 crystals whose d ln m/d ln V was 1 or more, another meta-GGA found no magnetic order in half, and typically differed by a factor of two in the rest."}, "notes": ["The values leave out spin–orbit coupling.", "The remaining notes are on the crystal's structure and ground state.", "Without a U, r²SCAN can turn an insulating oxide or halide with moments into a metal.", "The magnetic orders were compared without spin–orbit coupling, which is strong on Ir, and can change which is lowest.", "r²SCAN can give a metal moments that are too large, or that the real one lacks, and can choose the wrong order."], "caution": "The crystal's structure or ground state is in some doubt; see the notes after the results.", "values": {"log_moment_slope_with_log_volume": null, "hydrostatic_bulk_modulus_GPa": 225}, "measured": ["Measured: bulk modulus 210.4 GPa (pyrochlore, powder, 300 K, high-pressure synchrotron XRD)."], "structure": {"origin_choice": 2, "cell": {"a": 10.066}, "sites": [["Lu", "16c", 0, 0, 0], ["Ir", "16d", 0.5, 0.5, 0.5], ["O", "8a", 0.125, 0.125, 0.125], ["O", "48f", 0.4102, 0.125, 0.125]], "relaxed_in": "r²SCAN", "starting_structure": "a guess, made by putting other elements into another crystal's structure, and relaxing or resizing it with learned potentials"}, "ground_state": {"method": "r²SCAN", "program": "The DFT code, and the DFT code for spin–orbit coupling, in r²SCAN's locally collinear form", "energy_above_hull_meV_per_atom": 2, "magnetic_order": "ferromagnetic", "kind_of_order_is_decided_in_this_method": false}, "notes_on_the_results": {"notes": ["With 2% less and more volume (steps of 0.02 in ln V), and the shape and atoms relaxed, in the same magnetic order, the pressure changes by +4.70 and −4.31 GPa, which is a bulk modulus of 225 GPa.", "The remaining notes are on the crystal's structure and ground state.", "The magnetic order is undecided, since the lowest states are too close to rank with confidence.", "The Ir ions lie on a symmetry axis and, by a rough count from the net moment, may have their d level partly filled, and no run started from a Jahn–Teller distortion that alternates from ion to ion. So r²SCAN could have missed a gap that needs such a distortion, or an order of the orbitals or charges.", "Spin–orbit coupling takes the ground state's density of states at the Fermi level from 0.24 to 0.29 per eV per atom.", "The run with the coupling was started afresh, and also from larger moments. The starts ended within 0.1 meV per atom of each other, and the first is given.", "With spin–orbit coupling, Ir's spin density can point many ways within each atom, and r²SCAN has no unique form for that. The run with it takes the locally collinear form, which follows the spin's direction at each point. The gap and Ir's spin can depend strongly on that choice, and on the code. The projected form, which is the DFT code's default and takes only the spin along one axis, tends to give narrower gaps, and the multicollinear form wider ones. None is known to be the most accurate."]}, "run_times": {"this_property": ["r²SCAN relaxation in a fixed cell, 3 runs (22 atoms, 7×7×7 k-mesh, spin-polarised): from 13 s (1 step) to 36 s (3 steps) on 16 vCPUs (AMD EPYC), summing to 74 s."]}}